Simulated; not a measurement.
{"series": "Films of CuAu3 (space group Pm-3m) with diffuse faces", "what_changes": "the face and the current's direction", "about": "These values are gathered from the members' own records, and the series may have further members that aren't given here. A pair of members is compared in the methods that have both. The methods disagree on it if two put it in opposite orders, each by more than any stated margin, and it's otherwise too close to tell if one is within that margin. Signs are counted likewise. A percentage is null where the mean size is within the margin. Agreement between methods doesn't show that they're right.", "quantities": [{"quantity": "the resistivity at 10 nm and 295 K, in µΩ cm", "methods_and_checks": ["Plane-wave PAW DFT, on perfect crystals, each at its functional's own 0 K lattice. Each film or square line is a flawless single crystal at 295 K, with the bulk's bands, and with walls that are assumed to scatter every electron diffusely. Grain boundaries, liners, surface states and confinement are left out, so the narrowest widths only show that model's limit. It's solved in the relaxation-time approximation, in which each state takes the transport time of the nearest patch of the Fermi surface in the bulk's full Boltzmann solution for scattering by phonons. A mean is over 192 evenly spread orientations, as for long grains in series. This model passed its lab check on elemental metals' films. With diffuse faces the main method differed from 16 measured rises in resistivity of thin single-crystal films, of 6 elemental metals and nearly all from one laboratory, by 39% on average (12 too low), where our limit for passing is 50%, and gave about half of the one magnet's. It differed from 12 less certain values by a factor of 1.5 on average. An earlier study of this model missed a stricter limit on more films. Lines are unchecked. No compound has a firm check. The indices count a conventional cell whose a, b and c are 4.01, 4.01 and 4.01 Å."], "members": [{"member": "(001), with the current along [100]", "r²SCAN": 9.6, "PBEsol": 10.2, "RPBE": 9.82, "r²SCAN with spin–orbit coupling": 11.5}, {"member": "(001), with the current at right angles to [100]", "r²SCAN": 9.6, "PBEsol": 10.2, "RPBE": 9.82, "r²SCAN with spin–orbit coupling": 11.5}, {"member": "(110), with the current along [001]", "r²SCAN": 10.1, "PBEsol": 10.2, "RPBE": 10.5, "r²SCAN with spin–orbit coupling": 11.6}, {"member": "(110), with the current at right angles to [001]", "r²SCAN": 11.0, "PBEsol": 11.1, "RPBE": 11.3, "r²SCAN with spin–orbit coupling": 12.7}, {"member": "(111), with the current along [10-1]", "r²SCAN": 9.67, "PBEsol": 9.78, "RPBE": 9.96, "r²SCAN with spin–orbit coupling": 11.4}, {"member": "(111), with the current at right angles to [10-1]", "r²SCAN": 9.67, "PBEsol": 9.78, "RPBE": 9.96, "r²SCAN with spin–orbit coupling": 11.4}], "agreement": {"margin": 0.1, "all methods": {"on_each_member's_sign": {"agree": 6, "disagree": 0}, "on_each_pair's_order": {"agree": 7, "disagree": 4, "too_close_to_tell": 4}}, "PBEsol against r²SCAN": {"on_each_member's_sign": {"agree": 6, "disagree": 0}, "on_each_pair's_order": {"agree": 7, "disagree": 0, "too_close_to_tell": 8}, "mean_difference": 0.27, "mean_absolute_difference_as_percent_of_the_mean_size": 2.7, "mean_absolute_difference_in_changes_between_members_as_percent_of_their_mean_size": 47.1}, "RPBE against r²SCAN": {"on_each_member's_sign": {"agree": 6, "disagree": 0}, "on_each_pair's_order": {"agree": 9, "disagree": 0, "too_close_to_tell": 6}, "mean_difference": 0.287, "mean_absolute_difference_as_percent_of_the_mean_size": 2.9, "mean_absolute_difference_in_changes_between_members_as_percent_of_their_mean_size": 13.4}, "r²SCAN with spin–orbit coupling against r²SCAN": {"on_each_member's_sign": {"agree": 6, "disagree": 0}, "on_each_pair's_order": {"agree": 7, "disagree": 0, "too_close_to_tell": 8}, "mean_difference": 1.74, "mean_absolute_difference_as_percent_of_the_mean_size": 17.5, "mean_absolute_difference_in_changes_between_members_as_percent_of_their_mean_size": 30.6}}}]}